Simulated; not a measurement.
{"formula": "LiLaMg11", "space_group": "C2/m", "property": "plasma frequency and Fermi velocity", "method": {"name": "r²SCAN", "program": "The DFT code and BoltzTraP2 26.3.1", "known_error": "In our tests on 28 metals, its plasma frequencies missed the measured ones by 13% in the median and were mostly too high, most of all in the magnets Fe and FeSn, at 1.7 and 2.6 times the measured."}, "notes": ["BoltzTraP2 interpolated the bands from 12157 irreducible k-points. The sums over the Fermi surface are at 300 K, without spin–orbit coupling. The plasma frequency is Drude's, unscreened. All electrons are taken to have one mean free path λ, which isn't calculated. Correlations that make electrons heavier are left out."], "structure": {"cell": {"a": 5.787, "b": 14.614, "c": 7.838, "beta": 110.96}, "sites": [["Li", "2a", 0, 0, 0], ["La", "2d", 0, 0.5, 0.5], ["Mg", "2b", 0, 0.5, 0], ["Mg", "4f", 0.25, 0.25, 0.5], ["Mg", "8j", 0.1026, 0.1062, 0.7181], ["Mg", "8j", 0.1765, 0.3244, 0.8544]], "relaxed_in": "r²SCAN", "starting_structure": "a calculated one from the Alexandria database"}, "values": {"plasma_frequency_eV": 3.72, "rms_fermi_velocity_1e5_m_per_s": 5.64, "resistivity_times_mean_free_path_1e-16_ohm_m2": 21.9, "lowest_plasma_frequency_eV": 2.98, "highest_plasma_frequency_eV": 4.68, "resistivity_times_mean_free_path_along_best_axis_1e-16_ohm_m2": 14.6, "resistivity_times_mean_free_path_along_worst_axis_1e-16_ohm_m2": 31.5}, "ground_state": {"method": "r²SCAN", "program": "dft", "energy_above_hull_meV_per_atom": 9, "magnetic_order": "none"}, "notes_on_the_results": {"notes": ["The plasma frequency is 4.68 eV along a, 3.27 normal to the ab plane and 2.98 along b, with a root mean square of 3.72. On their own k-mesh, these sums have 0.40 states per eV and atom at the Fermi level.", "The resistivity times λ is 14.6 × 10⁻¹⁶ Ω m² along a, 27.0 normal to the ab plane and 31.5 along b, with a harmonic mean of 21.9."]}, "run_times": {"this_property": ["r²SCAN single point with band energies, 17 runs (13 atoms, 192 k-points): from 16 s (bands at 77 k-points) to 1.8 min (bands at 2,183 k-points) on 16 vCPUs (Intel Xeon), summing to 14 min.", "BoltzTraP2, band interpolation and Boltzmann transport, 4 runs (13 atoms, 7 bands): from 3 s (77 irreducible k-points) to 15 s (1,525 irreducible k-points) on 4 vCPUs (AMD EPYC), summing to 30 s.", "BoltzTraP2, band interpolation and Boltzmann transport, 2 runs (13 atoms, 7 bands): 49 s (4,365 irreducible k-points) and 7.0 min (12,157 irreducible k-points) on 32 vCPUs.", "Together these used 7.9 vCPU-hours."]}}